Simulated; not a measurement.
{"formula": "CsRb2Au3Sb2", "space_group": "R-3m", "property": "band gap under pressure", "method": {"name": "r²SCAN+rVV10, from cells of slightly less and more volume with the shape and atoms relaxed, at 0 K", "program": "dft", "known_error": "In our tests of r²SCAN on nine mostly stiff crystals without moments, the gap's dE/d ln V was on average 1.0 eV from the measured one and its dE/dP 7 meV per GPa, though a soft crystal's error per GPa can be many times that."}, "notes": ["The slopes leave out spin–orbit coupling, which can change them.", "The remaining notes are on the crystal's structure and ground state.", "The gap in r²SCAN+rVV10 is typically 20 to 30% too narrow, by our tests."], "caution": "Some of these results are doubtful; see the notes after them.", "structure": {"cell": {"a": 6.475, "c": 21.87}, "sites": [["Cs", "3a", 0, 0, 0], ["Rb", "6c", 0, 0, 0.4196], ["Au", "9d", 0.5, 0, 0.5], ["Sb", "6c", 0, 0, 0.2534]], "relaxed_in": "r²SCAN+rVV10", "starting_structure": "a calculated one from the Open Quantum Materials Database"}, "values": {"gap_slope_with_pressure_meV_per_GPa": -88.8, "gap_slope_with_log_volume_eV": 1.93, "least_direct_gap_slope_with_log_volume_eV": 0.31, "hydrostatic_bulk_modulus_GPa": 21.8}, "ground_state": {"method": "r²SCAN+rVV10", "program": "dft", "energy_above_hull_meV_per_atom": 0, "band_gap_eV": 1.24, "band_gap_with_spin_orbit_eV": 1.16, "magnetic_order": "none"}, "notes_on_the_results": {"notes": ["With 2% less and more volume (steps of 0.02 in ln V), and the shape and atoms relaxed, the pressure changes by +0.46 and −0.41 GPa, which is a bulk modulus of 21.8 GPa. Each 1% of volume changes a by 0.41% and c by 0.18%.", "The r²SCAN+rVV10 gap changes by −39 meV when squeezed and by +38 meV when stretched, so dE/d ln V is 1.93 eV and dE/dP is −88.8 meV per GPa.", "The least direct gap changes by −7 meV when squeezed and by +5 meV when stretched, so its dE/d ln V is 0.31 eV and its dE/dP is −14.1 meV per GPa.", "A slope of under 1 eV in the volume is within the method's error, so even its sign is unsure."]}, "run_times": {"this_property": ["r²SCAN+rVV10 relaxation in a fixed cell, 5 runs (8 atoms, 196 k-points): from 10 s (1 step) to 15 s (3 steps) on 16 vCPUs (Intel Xeon), summing to 61 s.", "r²SCAN+rVV10 single point with band energies, 3 runs (8 atoms, 50 k-points, bands at 27 k-points): 14 s each on 4 vCPUs (Intel Xeon), summing to 42 s.", "Together these used 19 vCPU-minutes."]}}